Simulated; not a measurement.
{"formula": "Ba7SrTi8O24", "space_group": "I4mm", "property": "core-level shift in X-ray photoemission", "of": {"line": "Ba 3d", "reference": "barium, in space group 229"}, "method": {"name": "r²SCAN without spin–orbit coupling, with a core electron taken out of one atom in a supercell of 160 atoms, and the valence electrons relaxed (ΔSCF). Our own script subtracts the reference crystal's result", "program": "VASP 6.6.1, with our DFT code and pydefect 0.10.1 for a charged supercell's images", "known_error": "In our tests on 16 lines of oxides with a gap, 11 shifts were 0.4 to 1.5 eV above the measured ones, by 1.1 on average, and the others, which were Ti's and those of the narrow-gap Bi₂O₂Se, were up to 0.8 below them."}, "notes": ["The hole leaves the supercell charged. The screening part includes a correction of +0.27 eV for its periodic images, with the electrons' permittivity of 5.0 to 5.7 that our DFT code gives in r²SCAN.", "Counted from the valence band's top, as the known error's measurements of such crystals are too, a shift tells as much of that top as of the atom's charge. Counted from the Fermi level, as most spectra are, the line would lie higher by up to that top's real distance from the conduction band. The top is r²SCAN's, whose error differs between kinds of state, so a small shift between two crystals with unlike tops may be the functional's.", "The sites of Ba are numbered as the structure lists them, and a value without a site is the mean over its atoms.", "A positive shift is a higher binding energy than the reference's. The initial-state part is from the level's depth in the ground state, and the screening part is positive where the hole is screened less well than in the reference. Satellites, vibrations and surfaces are left out.", "The level's depth is from the crystal's own cell, and the screening part from two runs of the supercell with the same settings, with the hole and without. There the hole's atom is a species of its own, and the others may have softer PAW files.", "The reference was calculated at its measured structure.", "The remaining notes are on the crystal's structure and ground state.", "The gap in r²SCAN is typically 20 to 30% too narrow, by our tests."], "structure": {"cell": {"a": 7.928, "c": 16.353}, "sites": [["Ba", "2a", 0, 0, 0], ["Ba", "2a", 0, 0, 0.2486], ["Ba", "2a", 0, 0, 0.4981], ["Ba", "4b", 0, 0.5, 0.2488], ["Ba", "4b", 0, 0.5, 0.499], ["Sr", "2a", 0, 0, 0.7528], ["Ti", "8c", 0.2482, 0.2482, 0.6292], ["Ti", "8c", 0.2489, 0.2489, 0.8774], ["O", "8c", 0.2455, 0.2455, 0.7406], ["O", "8c", 0.2494, 0.2494, 0.9894], ["O", "8d", 0.2466, 0, 0.8671], ["O", "8d", 0.2481, 0, 0.6189], ["O", "8d", 0.251, 0, 0.1201], ["O", "8d", 0.2511, 0, 0.3679]], "relaxed_in": "r²SCAN", "starting_structure": "an ordered model of a disordered alloy, made by putting other elements into a structure from the Materials Project or the Crystallography Open Database and relaxing it with the learned potential PET-OMat"}, "values": {"binding_energy_from_the_valence_band_top_eV": 777.35, "binding_energy_shift_eV": -3.15, "initial_state_part_eV": -4.89, "screening_part_eV": 1.73, "binding_energy_from_the_valence_band_top_by_site_eV": {"Ba1": 777.34, "Ba2": 777.42, "Ba3": 777.34, "Ba4": 777.26, "Ba5": 777.4}, "binding_energy_shift_by_site_eV": {"Ba1": -3.16, "Ba2": -3.08, "Ba3": -3.16, "Ba4": -3.24, "Ba5": -3.1}, "initial_state_part_by_site_eV": {"Ba1": -4.9, "Ba2": -4.81, "Ba3": -4.9, "Ba4": -4.97, "Ba5": -4.84}, "screening_part_by_site_eV": {"Ba1": 1.74, "Ba2": 1.73, "Ba3": 1.74, "Ba4": 1.74, "Ba5": 1.73}, "counted_from": "the valence band's top", "reference_counted_from": "the Fermi level"}, "ground_state": {"method": "r²SCAN", "program": "our DFT code", "energy_above_hull_meV_per_atom": 4, "magnetic_order": "none"}, "run_times": {"this_property": ["Our DFT code, r²SCAN DFPT permittivity and Born charges with their ground state (40 atoms, 36 k-points, further k-points of its own for the field's response): 67 s on 16 vCPUs (AMD EPYC).", "pydefect, image-charge correction: 2 s on 4 vCPUs (AMD EPYC).", "Its runs, timed or not, include those on its reference."]}}